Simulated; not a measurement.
{"formula": "NpSnF6", "space_group": "Fm-3m", "property": "magnetic ground state among collinear orders", "method": {"name": "r²SCAN", "program": "dft", "known_error": "On compounds of Ce, Yb and the actinides in our tests, it told rightly whether a magnet has a net moment or is an antiferromagnet in 29 of 41, and gave moments to 30 of 43 that have no magnetic order."}, "notes": ["The moments are spins alone, and a site's is that within a sphere whose radius is about 0.4 of its atom's shortest bond.", "The values with spin–orbit coupling rest on a further run, with no atom moved and the spins started along c. All the others leave it out. A small change in an actinide's spin doesn't show that the coupling matters little.", "A partly filled 5f shell has several states in r²SCAN, and a calculation can end in one that is up to 0.1 eV per atom above the lowest, with another gap and another ranking of the magnetic orders.", "The moments on neptunium are the spins alone, without the orbital moment, which opposes the spin and is usually as large or larger. The real moments on neptunium, and their order, may be quite different, or they may vanish.", "r²SCAN puts the filled 5f levels of neptunium too high and the empty ones too low, so the real gap may be much wider than r²SCAN's, as it was by 1.5 to 2 eV in our tests of three dioxides.", "With spin–orbit coupling a gap in r²SCAN is usually too narrow, so it needn't be nearer the real one than the gap without."], "caution": "Some of these results are doubtful; see the notes after them.", "structure": {"cell": {"a": 9.109}, "sites": [["Np", "4a", 0, 0, 0], ["Sn", "4b", 0.5, 0.5, 0.5], ["F", "24e", 0.239, 0, 0]], "relaxed_in": "r²SCAN", "starting_structure": "a calculated one from the Alexandria database"}, "values": {"magnetic_order": "antiferromagnetic", "kind_of_order_is_decided_in_this_method": true, "net_moment_μB_per_formula_unit": 0.0, "site_moments_μB": {"Np": [2.6, -2.6]}, "with_spin_orbit": {"sizes_of_spin_moments_μB": {"Np": 2.47}}, "without_it_on_the_same_k_points": {"sizes_of_spin_moments_μB": {"Np": 2.6}}, "list_of_orders": [{"order": "the ground state's order (spins opposed in half of the Np–Np pairs at 6.44 Å)", "energy_meV_per_magnetic_atom": -1.2}, {"order": "spins opposed in 2/3 of the Np–Np pairs at 6.44 Å", "energy_meV_per_magnetic_atom": -0.5}, {"order": "parallel spins", "energy_meV_per_magnetic_atom": 0}, {"order": "no moments", "energy_meV_per_magnetic_atom": 2545}]}, "ground_state": {"method": "r²SCAN", "program": "dft", "energy_above_hull_meV_per_atom": 113}, "notes_on_the_results": {"notes": ["By their coarse meshes of k-points, the list's energies can be several meV off.", "Spins are opposed in half of the Np–Np pairs at 6.44 Å and in all at 9.11 Å. The spins form alternating (111) layers, 5.3 Å apart. With its spins parallel, the net moment is 3.00 μB per formula unit, which counts the spin outside the spheres too.", "This is the lowest state found from four collinear starts. The list's distances and energies, per Np, are from rougher runs with fewer k-points, on the structure relaxed from parallel spins. With the full k-points, and relaxed only where that promised a gain, this state lies 1.1 meV per Np below parallel spins. Relaxing this order promised next to no gain, so its structure is the one to which the parallel start relaxed. In the list, the state at +2545 is a metal."]}}